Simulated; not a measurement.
{"formula": "LiCr5S8", "space_group": "Cm", "property": "Bader charges", "method": {"name": "r²SCAN, with Bader's analysis of the density", "program": "our DFT code", "known_error": "In our tests on over 100 crystals, our DFT code's and VASP's mean charges of an element differed by 0.01 e in the median, and by about 0.3 e at most, in perchlorates, where our DFT code's match a calculation with all the electrons."}, "notes": ["Sites are numbered by element in the order of the structure's list, and are given only where an element's atoms differ by 0.05 e or more.", "A Bader charge is not an oxidation state: in a salt it's usually smaller, and in an alloy it also counts how the atoms share the space.", "Our own script averages the atoms' charges, and gives any maximum of the density on a bond between two like atoms of a non-metal or metalloid to those atoms.", "The remaining notes are on the crystal's structure and ground state.", "r²SCAN can choose the wrong magnetic order, or give one to a crystal that really has none."], "caution": "The crystal's structure or ground state is in some doubt; see the notes after the results.", "values": {"mean_charges_e": {"Li": 0.91, "Cr": 1.39, "S": -0.98}, "charges_of_unlike_sites_e": {"S1": -1.13, "S2": -0.81, "S3": -0.83, "S4": -1.09, "S5": -1.06, "S6": -1.04, "S7": -0.94, "S8": -0.96}, "mean_basin_volumes_Å3": {"Li": 4.0, "Cr": 9.6, "S": 24.8}}, "structure": {"cell": {"a": 18.013, "b": 3.463, "c": 8.745, "beta": 105.28}, "sites": [["Li", "2a", 0, 0, 0], ["Cr", "2a", 0.0471, 0, 0.3519], ["Cr", "2a", 0.0928, 0, 0.7001], ["Cr", "2a", 0.3879, 0, 0.3666], ["Cr", "2a", 0.6844, 0, 0.0333], ["Cr", "2a", 0.7291, 0, 0.3885], ["S", "2a", 0.1475, 0, 0.2089], ["S", "2a", 0.2154, 0, 0.8795], ["S", "2a", 0.3022, 0, 0.5335], ["S", "2a", 0.4748, 0, 0.1941], ["S", "2a", 0.5593, 0, 0.8552], ["S", "2a", 0.6267, 0, 0.5266], ["S", "2a", 0.8115, 0, 0.2173], ["S", "2a", 0.9637, 0, 0.5193]], "relaxed_in": "r²SCAN", "starting_structure": "a calculated one from the Alexandria database"}, "ground_state": {"method": "r²SCAN", "program": "our DFT code", "energy_above_hull_meV_per_atom": 32, "magnetic_order": "antiferromagnetic"}, "notes_on_the_results": {"notes": ["The basins leave out 5% of the cell, where the density is under 0.001 electrons per bohr³.", "The remaining notes are on the crystal's structure and ground state.", "An estimate puts this formula's other structure higher. It rests on a stored DFT result in our DFT code's r²SCAN.", "Without a U, the gap in r²SCAN of a compound with moments on an open d shell can be several times too narrow."]}, "run_times": {"this_property": ["Our DFT code, r²SCAN single point with Bader charges (28 atoms, 96 k-points, spin-polarised): 3.3 min on 16 vCPUs (Intel Xeon)."]}}